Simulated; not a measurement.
{"formula": "Be2SiO4", "space_group": "R-3", "property": "relaxed structure and ground state", "method": {"name": "r²SCAN", "program": "VASP 6.6.1", "in_general": "The crystal is relaxed with density functional theory in VASP, a plane-wave PAW code, using r²SCAN, a meta-GGA functional, with spin. DFT starts from a learned potential's guess (PET-MAD or PET-OMat) where that lies near the starting structure, and from the starting structure too where the guess goes far. A few collinear magnetic orders are tried wherever a moment survives, and the relaxation keeps the starting symmetry unless such an order lowers it. All this is at 0 K, for perfectly ordered crystals, without zero-point energy, spin–orbit coupling, a Hubbard U or long-range dispersion forces. VASP gives the energies, forces and stresses, and our own optimiser moves the atoms and the cell, with the stress corrected for the finite cutoff."}, "structure": {"cell": {"a": 12.476, "c": 8.25}, "sites": [["Be", "18f", 0.0156, 0.21, 0.4155], ["Be", "18f", 0.0174, 0.2117, 0.0845], ["Si", "18f", 0.0158, 0.2115, 0.75], ["O", "18f", 0, 0.667, 0.5834], ["O", "18f", 0.0866, 0.2088, 0.5849], ["O", "18f", 0.0882, 0.2097, 0.2497], ["O", "18f", 0.0876, 0.2098, 0.915]], "relaxed_in": "r²SCAN", "starting_structure": "a measured one from the Crystallography Open Database", "before_relaxation": {"space_group": "R-3", "cell": {"a": 12.472, "c": 8.251}, "sites": [["Be", "18f", 0.0159, 0.2102, 0.4156], ["Be", "18f", 0.0178, 0.2119, 0.0846], ["Si", "18f", 0.016, 0.2116, 0.7499], ["O", "18f", 0.0001, 0.6672, 0.5834], ["O", "18f", 0.0866, 0.2089, 0.5849], ["O", "18f", 0.0885, 0.2097, 0.2497], ["O", "18f", 0.0878, 0.2101, 0.915]]}}, "values": {"volume_Å3_per_atom": 8.83, "density_g_per_cm3": 2.96, "formation_energy_eV_per_atom": -3.008, "cohesive_energy_eV_per_atom": 6.36, "band_gap_eV": 6.69, "least_direct_gap_eV": 6.74, "magnetic_order": "none"}, "measured": ["Measured at an unlisted temperature: a = 12.472 Å and c = 8.251 Å (Downs and Gibbs, American Mineralogist 72, 769, 1987; COD 9001088). The relaxed volume is 0.1% larger. In the measured cell, the relaxed fractional coordinates put every atom within 0.01 Å of its measured place."], "notes_on_the_results": {"notes": ["Relaxed Be₂SiO₄: space group R-3, 42 atoms in the primitive cell, 8.83 Å³ per atom, 2.96 g/cm³", "Neighbours: Be1 and Be2 have 4 O at 1.63 to 1.66 Å [BeO₄ tetrahedron, angles 108 to 114°]. Si has 4 O (3 at 1.63 and 1 at 1.64 Å) [SiO₄ tetrahedron]. O1, O2, O3 and O4 have 1 Si at 1.63 to 1.64 Å and 2 Be at 1.63 to 1.66 Å. The shortest Be–Be distance is 2.73 Å, Be–Si 2.76 Å and Si–Si 3.72 Å.", "Formation energy: −3.008 eV per atom, from hcp Be (space group P6_3/mmc), Si (space group Fd-3m) and O₂ molecules.", "Cohesive energy: 6.36 eV per atom, from free atoms. The elements' own are Be 3.80, Si 4.67, O 2.81.", "Magnetism: no moments survive from a start with parallel spins.", "Band gap (r²SCAN): 6.69 eV, indirect, from a point near k = (0, 0, 0.39) to Γ. At their nearest, the two edges' k-points lie 0.30 Å⁻¹ apart. The least direct gap is 6.74 eV, at Γ. Here k is in the reciprocal axes of the conventional cell."]}, "run_times": {"this_calculation": ["The learned potential PET-MAD, first guess at the structure, which DFT may not use (42 atoms): 22 s on 4 vCPUs (AMD EPYC).", "VASP, r²SCAN single point (42 atoms, 3×3×3 k-mesh, spin-polarised, light settings): 8.4 min on 4 vCPUs (AMD EPYC).", "VASP, r²SCAN single point (42 atoms, 4×4×4 k-mesh): 6.2 min on 16 vCPUs (Intel Xeon).", "The learned potential PET-OMat, finite-difference Hessian to precondition DFT's relaxation (42 atoms): 11 s on 4 vCPUs (AMD EPYC).", "VASP, r²SCAN relaxation (42 atoms, 3×3×3 k-mesh, 2 steps): 6.7 min on 16 vCPUs (Intel Xeon).", "VASP, r²SCAN single point with band energies (42 atoms, 3×3×3 k-mesh, bands at 68 k-points): 18 min on 16 vCPUs (Intel Xeon).", "Together these used 8.8 vCPU-hours."]}}